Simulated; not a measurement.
{"formula": "Lu2PoO2", "space_group": "I4/mmm", "property": "electric field gradients and quadrupole couplings", "method": {"name": "r²SCAN", "program": "dft", "known_error": "In our tests on 74 crystals, 83 quadrupole couplings of various elements lay typically 10% from the measured ones, and within 25% four times in five, though small ones can be far off."}, "notes": ["The gradients are for atoms at rest. Vzz is the tensor's principal value of largest size. A coupling is the size of eQVzz/h, for the isotope's tabulated quadrupole moment Q (Stone, IAEA, INDC(NDS)-0833, 2021).", "Spin–orbit coupling is left out, which can move the gradients at and beside Lu and Po. In our tests it moved some heavy elements' by next to nothing, and Bi's in Bi₂Se₃ by over half.", "We haven't compared a gradient at Po with measurement, so the known error doesn't cover it.", "The remaining notes are on the crystal's structure and ground state.", "Nearly all the compounds of Po from which the hull is built are copies of like elements' compounds, so a missing competing phase is likelier than usual.", "With spin–orbit coupling a gap in r²SCAN is usually too narrow, so it needn't be nearer the real one than the gap without."], "caution": "The crystal's structure or ground state is in some doubt; see the notes after the results.", "values": {"sites": {"Lu": {"Vzz_1e21_V_per_m2": 20.7, "asymmetry": 0.0, "isotope": "175Lu", "quadrupole_coupling_size_MHz": 1743, "highest_NQR_line_MHz": 374}, "Po": {"Vzz_1e21_V_per_m2": -6.33, "asymmetry": 0.0}, "O": {"Vzz_1e21_V_per_m2": 0.5, "asymmetry": 0.0, "Vzz_axis": "along c", "isotope": "17O", "quadrupole_coupling_size_MHz": 0.307, "highest_NQR_line_MHz": 0.092}}}, "structure": {"cell": {"a": 3.887, "c": 12.398}, "sites": [["Lu", "4e", 0, 0, 0.3338], ["Po", "2a", 0, 0, 0], ["O", "4d", 0, 0.5, 0.25]], "relaxed_in": "r²SCAN", "starting_structure": "a guess, made by putting other elements into another crystal's structure, with its cell estimated from like compounds, by learned potentials and a fit to DFT's volumes"}, "ground_state": {"method": "r²SCAN", "program": "dft", "energy_above_hull_meV_per_atom": 0, "magnetic_order": "none"}, "notes_on_the_results": {"notes": ["By Löwdin's projections, O's p orbital along the axis of Vzz holds 1.67 electrons, and the two across it 1.66 each on average. These counts move charge from anions to cations, so they compare only between sites with like neighbours, and to about 0.03 electron. In our tests an imbalance of under 0.2 electron followed the gradient poorly.", "The remaining notes are on the crystal's structure and ground state.", "Spin–orbit coupling narrows the gap in r²SCAN little, if at all. In our tests on such compounds of Pb, Bi or Po, that gap was typically 20 to 30% narrower than HSE06's, which may itself be too wide."]}, "run_times": {"this_property": ["r²SCAN single point with electric field gradients (5 atoms, 400 k-points): 14 s on 4 vCPUs (Intel Xeon).", "r²SCAN single point (5 atoms, 400 k-points): 12 s on 4 vCPUs (Intel Xeon).", "Together these used 1.7 vCPU-minutes."]}}